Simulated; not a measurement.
{"fragment": "CH2CC", "formula": "C3H2", "face": "Ru(10-15)", "about": "Part of a network of reactions for the thermal atomic layer deposition of Ru on itself. The slab was cut from the crystal at rev-vdW-DF2's lattice (a = 2.711, c = 4.276 Å), and is 7.2 Å thick, with its lowest 50% of atoms held. It has narrow (0001) terraces, between steps of both close-packed sorts. In rev-vdW-DF2's tests of this slab with Cl, CO and an adatom, a finer k-mesh than the energies' moved an energy of adsorption by up to 0.01 eV (0.6%), a wider cell (where the site was the same) by 0.01 eV (0.6%), and more held layers by 0.13 eV (7.0%), where the percentages are of those energies' mean size.", "method": "Plane-wave PAW DFT. rev-vdW-DF2 made the structures and vibrations, from starts that learned potentials proposed, and r²SCAN+rVV10, optB88-vdW and RPBE are single points on those structures. optB88-vdW is close kin to rev-vdW-DF2, so their agreement shows little, and RPBE has no dispersion, so it binds large fragments too weakly. A star marks what is adsorbed. Each fragment is alone in its cell on a clean face, where a film that grows is crowded and rough. Energies are electronic, with no zero-point energy unless they say so. The slab is Ru80, with its lowest 40 atoms held, in a cell of 1.35 nm² by 22.5 Å, with a dipole correction. Its k-mesh is 2×2 shifted for structures and 3×3 for energies, which are extrapolated from a Gaussian smearing of 0.2 eV. Each energy had a search for lower electronic states. rev-vdW-DF2's also tested for a magnet, and the other methods have spin only where it found one. Free molecules and solids were relaxed in rev-vdW-DF2 too, in cells and meshes of their own, and each method has one cutoff for them and the slab. Atoms count as bonded within 1.22 times the sum of their covalent radii plus 0.1 Å, and hollows of different stacking aren't told apart. Wavenumbers are with the slab held still, so by the reduced mass the stretch of a bond to one of its atoms is too low, by up to about half where that atom is much the lighter.", "search": "The learned potential PET-MAD relaxed 112 starts, which were made by docking it at random sites. It then tried 64 changes to the lowest. Another learned potential relaxed 144 more starts. DFT relaxed 2 of the proposed structures.", "known_errors": ["Against 9 binding energies of H, O and small molecules on Ru, Rh and Ir, derived from measurements, the mean absolute error was 0.33 eV (29% of the mean size) in rev-vdW-DF2, 0.49 (43%) in r²SCAN+rVV10, 0.33 (29%) in optB88-vdW and 0.29 (25%) in RPBE. In rev-vdW-DF2, all of them were too strong. RPBE's error is mostly that of NH₃ and two alkanes, which it binds too weakly or not at all. In rev-vdW-DF2, 7 differences between them of over 0.2 eV (0.61 on average) were 25% off, and 100% had the right sign. So rev-vdW-DF2 missed our pass mark (0.2 eV and 25%, with differences under 50% off and 85% right in sign). Trends between faces are barely tested. No measured case had a halogen, a precursor or a large ligand, or was on Mo or a compound.", "A random 75 early fragments were searched again, about three times as hard and from another seed. In rev-vdW-DF2 that found a state over 0.1 eV lower (3% of a mean formation energy) in 6 of them, by at most 0.8 eV. The larger ones among them had had about 50 to 65 starts on PET-MAD, where later ones have 112."], "formation_energy_eV": {"reaction": "3 CH4(g) → CH2CC* + 5 H2(g)", "rev-vdW-DF2": 2.1, "r²SCAN+rVV10": 2.36, "optB88-vdW": 2.22, "RPBE": 3.19, "range": "1.09 eV, 44% of their mean size (0.26 eV without RPBE)", "signs": "agree"}, "in_rev-vdW-DF2": {"bonded": "C to 3 Ru; C to 2 Ru; C to 1 Ru", "bonds_to_the_slab_Å": {"C1–Ru(s)": [2.02, 2.04, 2.07], "C2–Ru(s)": [2.1, 2.23], "C3–Ru(s)": [2.18]}, "own_bonds_Å": {"C1–C2": 1.42, "C2–C3": 1.43, "C3–H4": 1.1, "C3–H5": 1.09}, "bader_charge_e": -0.81, "bader_charges_e": {"C1": -0.5, "C2": -0.26, "C3": -0.14, "H4": 0.04, "H5": 0.05}, "work_function_eV": {"clean": 4.87, "with_it": 4.78}, "d_band_centre_of_the_bonded_atoms_when_clean_eV": -1.45, "largest_move_of_a_slab_atom_Å": 0.14, "wavenumbers_cm-1": "168 264 347 372 414 448 567 637 856 960 1032 1292 1404 2985 3075", "poses_and_their_eV_above_it_on_the_structures_mesh": [["C to 3 Ru; C to 2 Ru; C to 1 Ru", 0.0], ["C to 4 Ru; C to 2 Ru; C to 1 Ru", 0.55]], "structure_Å": "C1 0.00 0.00 -0.06; C2 1.14 0.12 0.79; C3 1.64 -0.80 1.76; H4 0.99 -1.64 2.05; H5 2.34 -0.46 2.52; Ru(s) 0.17 1.41 -1.52; Ru(s) 0.48 -1.40 -1.50; Ru(s) -1.92 -0.24 -0.62; Ru(s) 2.40 1.55 -0.09; Ru(s) 2.79 -1.12 -0.07"}, "run_times": ["a search for a fragment's poses with the learned potential PET-MAD (85 atoms): 767 s on 16 vCPUs (Intel Xeon).", "relaxations with a learned potential, and not DFT (85 atoms): 21 s on one shared H100.", "rev-vdW-DF2 relaxation of a slab, 3 runs (80 to 85 atoms): 45 to 152 s each on 16 vCPUs (AMD EPYC, Intel Xeon).", "rev-vdW-DF2 single point on a slab, with a search for lower electronic states, 3 runs (80 to 85 atoms): 29 to 1,019 s each on 16 vCPUs (AMD EPYC, Intel Xeon).", "r²SCAN+rVV10 single point on a slab, with a search for lower electronic states, 2 runs (80 to 85 atoms): 156 to 217 s each on 16 vCPUs (AMD EPYC).", "optB88-vdW single point on a slab, with a search for lower electronic states, 2 runs (80 to 85 atoms): 54 to 229 s each on 16 vCPUs (AMD EPYC, Intel Xeon).", "RPBE single point on a slab, with a search for lower electronic states, 2 runs (80 to 85 atoms): 37 to 120 s each on 16 vCPUs (AMD EPYC, Intel Xeon).", "rev-vdW-DF2 force constants of an adsorbate by finite differences in the DFT code (85 atoms): 829 s on 16 vCPUs (Intel Xeon)."]}